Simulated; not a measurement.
{"material": "SnS on MoTe₂", "family": "stacked monolayers of unlike semiconductors", "design": {"first": "MoTe2", "second": "SnS"}, "what": "The band offsets of one monolayer on another. The barrier for an electron is the second sheet's conduction edge less the first's, and for a hole the first's valence edge less the second's. Where a sheet's two faces are of different elements, the one named last faces the other sheet. A polar sheet's free structure may be given either way up. No sheet's stability was tested. Structures are Cartesian, in Å.", "method": "Each free sheet is relaxed in r²SCAN+rVV10 within its structure type, after a rough relaxation in PBEsol. Its band edges against the vacuum are HSE06's, with r²SCAN's shift by spin–orbit coupling. A slightly strained common cell, relaxed in r²SCAN+rVV10, adds the dipole that joining makes. It stands for a twisted or incommensurate stack, on which the spacing and binding depend. The sheets' mixing of states and screening of each other are left out, as are excitons, and an alloy is one ordered cell. All is in VASP, without spin polarisation.", "check_against_measurements": {"summary": "No barrier for electrons was scored against a measurement in this family. Five between dichalcogenides of Mo, W or Pt were missed by 0.07 eV on average (Baranowski 2017, Li 2021, Catanzaro 2023, Zhao 2024, Zhang 2025). The one that was found for another sheet, from MoS₂ into BN, is converted from two measurements for holes that disagree (Xing 2020, Huberich 2026), and the calculation is 1.3 eV under their mean. The barrier for holes failed its check, mostly through doubtful measurements that it missed by up to 2.8 eV, as from WSe₂ into SnS₂ (Zribi 2019). It was 0.4 to 0.5 eV too small into BN from three dichalcogenides (Ulstrup 2019, Sushko 2020, Magorrian 2022), and 0.4 too large from MoSe₂ into PbI₂ (Xiao 2020). From WS₂ into GaS it is 0.97 eV, against 0.58 for stoichiometric GaS and 0.92 for a sulphur-poor film (Lu 2021). The least change below is a guess from those misses. No binding energy was checked.", "properties": {"barrier for electrons": {"bar": "unchecked", "least_change_taken_as_resolved": "0.6 eV"}}, "failed": {"barrier for holes": "an error in a change of 1.12 eV, against a bar of 0.35 and 1.07 for predicting no change, mostly through three doubtful measurements among nine"}}, "caution": "Some of these results are doubtful; see the notes after them.", "first": {"name": "MoTe2", "formula": "MoTe2", "structure_type": "trigonal prisms, like MoS₂", "edges_against_the_facing_vacuum_eV": {"r2SCAN": {"valence": -5.036, "conduction": -3.867}, "HSE06": {"valence": -5.216, "conduction": -3.713}, "HSE06_with_spin_orbit_shift": {"valence": -5.084, "conduction": -3.716}}, "edges_in_this_cell's_zone": ["K", "K"], "gap_eV": 1.367, "least_direct_gap_eV": 1.367, "vacuum_rise_from_far_to_facing_side_eV": 0.0, "before_relaxing": {"symbols": ["Te", "Mo", "Te"], "cell": [[3.5894, 0.0, 0.0], [-1.7947, 3.108512, 0.0], [0.0, 0.0, 17.58497]], "positions": [[0.0, 2.072341, 7.0], [0.0, 0.0, 8.792485], [0.0, 2.072341, 10.58497]]}, "relaxed": {"symbols": ["Te", "Mo", "Te"], "cell": [[3.542262, 0.0, 0.0], [-1.771131, 3.067689, 0.0], [0.0, 0.0, 17.591053]], "positions": [[-0.0, 2.045126, 7.0], [-0.0, 0.0, 8.795526], [-0.0, 2.045126, 10.591053]]}}, "second": {"name": "SnS", "formula": "SnS", "structure_type": "puckered, like black phosphorus", "edges_against_the_facing_vacuum_eV": {"r2SCAN": {"valence": -4.925, "conduction": -3.03}, "HSE06": {"valence": -5.128, "conduction": -2.912}, "HSE06_with_spin_orbit_shift": {"valence": -5.123, "conduction": -2.997}}, "edges_in_this_cell's_zone": ["0.56 Å⁻¹ from Γ", "0.66 Å⁻¹ from Γ"], "gap_eV": 2.126, "least_direct_gap_eV": 2.324, "vacuum_rise_from_far_to_facing_side_eV": -0.0, "before_relaxing": {"symbols": ["Sn", "S", "Sn", "S"], "cell": [[4.026, 0.0, 0.0], [0.0, 4.4408, 0.0], [0.0, 0.0, 16.5864]], "positions": [[0.0, 0.177632, 9.5864], [2.013, 2.042768, 9.5864], [2.013, 2.398032, 7.0], [0.0, -0.177632, 7.0]]}, "relaxed": {"symbols": ["Sn", "S", "Sn", "S"], "cell": [[3.966142, 0.0, 0.0], [0.0, 4.347258, 0.0], [0.0, 0.0, 16.953471]], "positions": [[0.0, 0.215361, 9.953471], [1.983071, 1.958268, 9.53263], [1.983071, 2.38899, 7.0], [0.0, 4.131897, 7.420841]]}}, "alignment": "type I, with both carriers lowest in MoTe₂", "barriers_from_first_into_second_eV": {"electron": 0.741, "hole": 0.017}, "stack": {"principal_strains": [[0.012, -0.0069], [0.007, -0.0116]], "spacing_A": 3.565, "rigid_binding_meV_per_A2": 19.63, "rise_of_second_sheet_by_the_dipole_eV": 0.022, "before_relaxing": {"symbols": ["Te", "Mo", "Te", "Te", "Mo", "Te", "Te", "Mo", "Te", "Te", "Mo", "Te", "Te", "Mo", "Te", "Te", "Mo", "Te", "Te", "Mo", "Te", "Te", "Mo", "Te", "Te", "Mo", "Te", "Te", "Mo", "Te", "Te", "Mo", "Te", "Sn", "S", "Sn", "S", "Sn", "S", "Sn", "S", "Sn", "S", "Sn", "S", "Sn", "S", "Sn", "S", "Sn", "S", "Sn", "S", "Sn", "S", "Sn", "S", "Sn", "S", "Sn", "S"], "cell": [[9.464624, 0.0, 0.0], [0.82768, 12.692915, 0.0], [0.0, 0.0, 24.513524]], "positions": [[6.861536, 8.461943, 7.0], [7.560556, 10.385112, 8.795526], [6.861536, 8.461943, 10.591053], [7.496226, 5.000239, 7.0], [8.195245, 6.923408, 8.795526], [7.496226, 5.000239, 10.591053], [8.130915, 1.538535, 7.0], [8.829935, 3.461704, 8.795526], [8.130915, 1.538535, 10.591053], [3.495098, 9.615844, 7.0], [4.194118, 11.539013, 8.795526], [3.495098, 9.615844, 10.591053], [4.129788, 6.15414, 7.0], [4.828807, 8.077309, 8.795526], [4.129788, 6.15414, 10.591053], [4.764477, 2.692436, 7.0], [5.463497, 4.615605, 8.795526], [4.764477, 2.692436, 10.591053], [6.226847, 11.923647, 7.0], [6.098186, 1.153901, 8.795526], [6.226847, 11.923647, 10.591053], [0.76335, 7.308042, 7.0], [1.462369, 9.231211, 8.795526], [0.76335, 7.308042, 10.591053], [1.398039, 3.846338, 7.0], [2.097059, 5.769507, 8.795526], [1.398039, 3.846338, 10.591053], [2.032729, 0.384634, 7.0], [2.731748, 2.307803, 8.795526], [2.032729, 0.384634, 10.591053], [9.593285, 10.769746, 7.0], [0.0, 0.0, 8.795526], [9.593285, 10.769746, 10.591053], [5.270795, 10.959812, 14.560053], [6.055349, 8.419559, 14.980894], [6.445525, 8.239902, 17.513524], [8.818647, 9.326196, 17.092683], [9.208823, 9.146539, 14.560053], [9.993376, 6.606286, 14.980894], [0.918928, 6.426629, 17.513524], [3.29205, 7.512923, 17.092683], [3.682226, 7.333265, 14.560053], [4.46678, 4.793012, 14.980894], [4.856955, 4.613355, 17.513524], [7.230078, 5.699649, 17.092683], [7.620254, 5.519992, 14.560053], [8.404807, 2.979739, 14.980894], [8.794983, 2.800082, 17.513524], [1.703481, 3.886376, 17.092683], [2.093657, 3.706718, 14.560053], [2.87821, 1.166465, 14.980894], [3.268386, 0.986808, 17.513524], [5.641509, 2.073102, 17.092683], [6.031685, 1.893445, 14.560053], [7.643918, 12.046106, 14.980894], [8.034094, 11.866449, 17.513524], [9.579537, 0.259829, 17.092683], [1.332768, 12.773086, 14.560053], [2.117321, 10.232833, 14.980894], [2.507497, 10.053176, 17.513524], [4.880619, 11.13947, 17.092683]]}, "relaxed": {"symbols": ["Te", "Mo", "Te", "Te", "Mo", "Te", "Te", "Mo", "Te", "Te", "Mo", "Te", "Te", "Mo", "Te", "Te", "Mo", "Te", "Te", "Mo", "Te", "Te", "Mo", "Te", "Te", "Mo", "Te", "Te", "Mo", "Te", "Te", "Mo", "Te", "Sn", "S", "Sn", "S", "Sn", "S", "Sn", "S", "Sn", "S", "Sn", "S", "Sn", "S", "Sn", "S", "Sn", "S", "Sn", "S", "Sn", "S", "Sn", "S", "Sn", "S", "Sn", "S"], "cell": [[9.464624, 0.0, 0.0], [0.82768, 12.692915, 0.0], [0.0, 0.0, 24.109795]], "positions": [[6.859304, 8.467651, 7.024773], [7.570912, 10.384505, 8.822731], [6.861223, 8.458219, 10.619102], [7.493081, 5.007626, 7.001934], [8.203616, 6.925037, 8.811027], [7.492079, 4.97947, 10.566645], [8.124118, 1.524631, 7.0], [8.828571, 3.446472, 8.778436], [8.126868, 1.543824, 10.607419], [3.493374, 9.615314, 7.026788], [4.201326, 11.535473, 8.818022], [3.496523, 9.615209, 10.620629], [4.124647, 6.165568, 7.00861], [4.835997, 8.076152, 8.818127], [4.131801, 6.140888, 10.593433], [4.759496, 2.686886, 7.000074], [5.461595, 4.610745, 8.786316], [4.747096, 2.702522, 10.592092], [6.226084, 11.920961, 7.026268], [6.104774, 1.162152, 8.805573], [6.23028, 11.938099, 10.604241], [0.75984, 7.319818, 7.017722], [1.469639, 9.2335, 8.822471], [0.762398, 7.307015, 10.613306], [1.397214, 3.850467, 7.000761], [2.100937, 5.77595, 8.801351], [1.377126, 3.844201, 10.566484], [2.029889, 0.375004, 7.015131], [2.734887, 2.304474, 8.792986], [2.032776, 0.38896, 10.604291], [9.591387, 10.768282, 7.02548], [0.004216, 0.003203, 8.810271], [9.596645, 10.783308, 10.614428], [5.245358, 10.946173, 14.150882], [6.063957, 8.432994, 14.552718], [6.425079, 8.231866, 17.106551], [8.828171, 9.333497, 16.696853], [9.190843, 9.117024, 14.148985], [0.563556, 6.604478, 14.558706], [0.905366, 6.419039, 17.109795], [3.304661, 7.525125, 16.708396], [3.657252, 7.331604, 14.15494], [4.505173, 4.813124, 14.533204], [4.844334, 4.602078, 17.088772], [7.250325, 5.715484, 16.759718], [7.589103, 5.541759, 14.207866], [8.427093, 3.012315, 14.526764], [8.77872, 2.788921, 17.084797], [1.720233, 3.896754, 16.75393], [2.085814, 3.699, 14.209538], [2.902537, 1.166026, 14.53975], [3.256322, 0.968015, 17.090731], [5.654936, 2.088632, 16.6939], [6.036186, 1.870188, 14.149439], [7.664247, 12.040743, 14.532646], [8.020431, 11.848367, 17.085593], [0.124799, 0.275771, 16.686911], [0.485851, 0.068141, 14.136613], [2.124194, 10.23906, 14.527433], [2.488541, 10.038056, 17.084758], [4.888634, 11.147733, 16.698395]]}}, "notes_on_the_results": {"warnings": ["One barrier is too near zero for this method to settle the type of alignment."]}, "run_times": ["r²SCAN+rVV10 relaxation of a free sheet in VASP, on 9×9 k-points (3 atoms): 271 s on 16 vCPUs (Intel Xeon).", "r²SCAN and HSE06 bands of a free sheet in VASP, on 18×18 k-points (3 atoms): 262 s on 16 vCPUs (Intel Xeon).", "r²SCAN bands of a free sheet with spin–orbit coupling in VASP, on 36×36 k-points, 2 runs (3 to 4 atoms): 440 to 2,094 s each on 16 vCPUs (AMD EPYC, Intel Xeon).", "r²SCAN+rVV10 relaxation of a free sheet in VASP, on 8×8 k-points (4 atoms): 1,563 s on 16 vCPUs (AMD EPYC).", "r²SCAN and HSE06 bands of a free sheet in VASP, on 12×12 k-points (4 atoms): 526 s on 16 vCPUs (AMD EPYC).", "r²SCAN+rVV10 search for the stack's spacing in VASP, on 3×2 k-points (61 atoms): 2,191 s on 60 vCPUs (AMD EPYC).", "r²SCAN+rVV10 relaxation of the stack in VASP, on 3×2 k-points, 2 runs (61 atoms): 1,615 to 2,653 s each on 60 vCPUs (AMD EPYC, Intel Xeon).", "r²SCAN+rVV10 energy and dipole of the stack in VASP, on 3×2 k-points (61 atoms): 504 s on 60 vCPUs (AMD EPYC).", "r²SCAN+rVV10 energy and dipole of the stack's lower sheet in VASP, on 3×2 k-points (33 atoms): 360 s on 60 vCPUs (AMD EPYC).", "r²SCAN+rVV10 energy and dipole of the stack's upper sheet in VASP, on 3×2 k-points (28 atoms): 367 s on 60 vCPUs (AMD EPYC)."]}